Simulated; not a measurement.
{"formula": "Tl4AlF7", "space_group": "C2/m", "property": "Bader charges", "method": {"name": "r²SCAN+rVV10, with Bader's analysis of the density", "program": "our DFT code", "known_error": "In our tests on over 100 crystals, our DFT code's and VASP's mean charges of an element differed by 0.01 e in the median, and by about 0.3 e at most, in perchlorates, where our DFT code's match a calculation with all the electrons."}, "notes": ["Sites are numbered by element in the order of the structure's list, and are given only where an element's atoms differ by 0.05 e or more.", "A Bader charge is not an oxidation state: in a salt it's usually smaller, and in an alloy it also counts how the atoms share the space.", "Our own script averages the atoms' charges, and gives any maximum of the density on a bond between two like atoms of a non-metal or metalloid to those atoms.", "The values leave out spin–orbit coupling.", "The remaining notes are on the crystal's structure and ground state.", "Without spin–orbit coupling, the gap in r²SCAN+rVV10 of a halide of Tl or Pb is typically about 10% too narrow.", "With spin–orbit coupling a gap in r²SCAN+rVV10 is usually too narrow, so it needn't be nearer the real one than the gap without."], "caution": "The crystal's structure or ground state is in some doubt; see the notes after the results.", "structure": {"cell": {"a": 12.967, "b": 3.733, "c": 11.175, "beta": 126.47}, "sites": [["Tl", "4i", 0.2182, 0, 0.6332], ["Tl", "4i", 0.4158, 0, 0.1968], ["Al", "2a", 0, 0, 0], ["F", "2b", 0, 0.5, 0], ["F", "4i", 0.0813, 0, 0.1974], ["F", "4i", 0.148, 0, 1.022], ["F", "4i", 0.3565, 0, 0.5541]], "relaxed_in": "r²SCAN+rVV10", "starting_structure": "a calculated one from the Alexandria database"}, "values": {"mean_charges_e": {"Tl": 0.83, "Al": 2.64, "F": -0.85}, "charges_of_unlike_sites_e": {"F1": -0.9, "F2": -0.87, "F3": -0.88, "F4": -0.78}, "mean_basin_volumes_Å3": {"Tl": 29.1, "Al": 3.0, "F": 14.0}}, "ground_state": {"method": "r²SCAN+rVV10", "program": "our DFT code", "energy_above_hull_meV_per_atom": 35, "magnetic_order": "none"}, "repeats": [{"of": "Bader's analysis", "report": ["The program critic2 divided VASP's r²SCAN+rVV10 density of our DFT code's structure among the atoms by Bader's method.", "Bader charges, in e, as each element's mean: Tl +0.83, Al +2.57 and F −0.84.", "Where an element's atoms differ, their charges by site are: F1 −0.89, F2 −0.85, F3 −0.86 and F4 −0.78."]}], "notes_on_the_results": {"notes": ["The remaining notes are on the crystal's structure and ground state.", "The crystal's relaxation moved far from the starting structure.", "The crystal's strongest bonds, judged by their lengths, formed layers before its relaxation, and now form a three-dimensional network."]}, "run_times": {"this_property": ["Our DFT code, r²SCAN+rVV10 single point with Bader charges (12 atoms, 180 k-points): 10 s on 16 vCPUs (Intel Xeon)."]}}